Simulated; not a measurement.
{"formula": "BiCr2TiO8", "space_group": "Cmmm", "property": "electric field gradients and quadrupole couplings", "method": {"name": "r²SCAN+U (U = 1 eV on Cr and 1.4 eV on Ti)", "program": "dft", "known_error": "In our tests on 74 crystals, none a known magnet or with a U, 83 quadrupole couplings lay typically 10% from the measured ones, but small ones can be far off, and in four salts with nearly degenerate d orbitals Fe's Mössbauer splittings were mostly 1.6 to 3 times too large."}, "notes": ["The gradients are for atoms at rest. Vzz is the tensor's principal value of largest size. A coupling is the size of eQVzz/h, for the isotope's tabulated quadrupole moment Q (Stone, IAEA, INDC(NDS)-0833, 2021, and for Bi arXiv:2503.19488). A site's number counts its element's sites in the structure's order. The gradients are calculated with harder PAW data than usual, which can change the gradients at elements other than Bi by about a tenth.", "Spin–orbit coupling is left out, which can move the gradients at and beside Bi. In our tests it moved some heavy elements' by next to nothing, and Bi's in Bi₂Se₃ by over half.", "The gradients are those of the magnetic state, whose order, uneven filling of the orbitals or slight distortion can give a site a gradient or an asymmetry that the structure's symmetry forbids. Where it makes a site's atoms differ, the largest is given. An NQR line leaves out the hyperfine field of that order, which would split it.", "The remaining notes are on the crystal's structure and ground state.", "r²SCAN+U can choose the wrong magnetic order, or give one to a crystal that really has none."], "caution": "Some of these results are doubtful; see the notes after them.", "values": {"sites": {"Bi": {"Vzz_1e21_V_per_m2": -19.4, "asymmetry": 0.98, "isotope": "209Bi", "quadrupole_coupling_size_MHz": 198, "highest_NQR_line_MHz": 30.3}, "Cr": {"Vzz_1e21_V_per_m2": -2.59, "asymmetry": 0.21, "isotope": "53Cr", "quadrupole_coupling_size_MHz": 9.4, "highest_NQR_line_MHz": 4.74}, "Ti": {"Vzz_1e21_V_per_m2": -1.52, "asymmetry": 0.6, "isotope": "49Ti", "quadrupole_coupling_size_MHz": 9.09, "highest_NQR_line_MHz": 1.87}, "O1": {"Vzz_1e21_V_per_m2": 10.3, "asymmetry": 0.88, "isotope": "17O", "quadrupole_coupling_size_MHz": 6.37, "highest_NQR_line_MHz": 1.72}, "O2": {"Vzz_1e21_V_per_m2": -1.67, "asymmetry": 0.03, "isotope": "17O", "quadrupole_coupling_size_MHz": 1.03, "highest_NQR_line_MHz": 0.31}, "O3": {"Vzz_1e21_V_per_m2": 7.47, "asymmetry": 0.98, "isotope": "17O", "quadrupole_coupling_size_MHz": 4.62, "highest_NQR_line_MHz": 1.23}}}, "structure": {"cell": {"a": 6.483, "b": 6.516, "c": 6.18}, "sites": [["Bi", "2a", 0, 0, 0], ["Cr", "4l", 0, 0.5, 0.2622], ["Ti", "2d", 0, 0, 0.5], ["O", "4g", 0.3183, 0, 0], ["O", "4h", 0.3083, 0, 0.5], ["O", "8n", 0, 0.2017, 0.2672]], "relaxed_in": "r²SCAN+U (U = 1 eV on Cr and 1.4 eV on Ti)", "starting_structure": "a calculated one from the Alexandria database"}, "ground_state": {"method": "r²SCAN+U", "program": "dft", "energy_above_hull_meV_per_atom": 112, "magnetic_order": "ferromagnetic"}, "notes_on_the_results": {"notes": ["By Löwdin's projections, Bi's p orbital along the axis of Vzz holds 0.56 electrons, and the two across it 0.55 each on average. These counts move charge from anions to cations, so they compare only between sites with like neighbours, and to about 0.03 electron. In our tests an imbalance of under 0.2 electron followed the gradient poorly.", "At Cr, Ti, O1, O2 and O3, a coarser mesh of k-points may change the gradient by up to a quarter, or by 0.04 × 10²¹ V/m² where it is small.", "Where the asymmetry is near 1, Vzz's sign and axis say little.", "The remaining notes are on the crystal's structure and ground state.", "The electrons with a U may settle in several states, and this is the lowest that a search found in this cell.", "The crystal comes out as a metal with its U, which suits insulators: a U favours moments, and an order of charges or orbitals that would open a gap can be missed."]}, "run_times": {"this_property": ["r²SCAN+U single point with electric field gradients, 2 runs (12 atoms, spin-polarised, 800 eV cutoff): 53 s (640 k-points) and 84 s (1,372 k-points) on 16 vCPUs (AMD EPYC).", "r²SCAN+U single point (12 atoms, 768 k-points, spin-polarised): 43 s on 16 vCPUs (AMD EPYC).", "Together these used 48 vCPU-minutes."]}}